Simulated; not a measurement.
{"property": "binding energies and charge levels of a defect pair", "host": "SiGe, ordered as zinc blende (the real alloy is random)", "formula": "SiGe", "space_group": "F-43m", "defect": "B on a site of Ge next to a vacancy of Si", "symbol": "B_Ge–v_Si", "method": "The defects' values and the gaps are calculated by DFT, and not measured. The main ones are the hybrid HSE06's, with r²SCAN's beside them where those were obtained. The program is the DFT code (and for some runs version 0.2.0), a plane-wave PAW code, at 420 eV, with one mean-value k-point in each supercell. In every functional the cell is held at r²SCAN's lattice, and the host's sites and the distances between them are r²SCAN's. At each charge r²SCAN relaxed many starts in the small cell (sites, bonds made or broken, spins and random moves), and the best of those in the main cell. HSE06 then relaxed the best few at the charges that might be stable, with further starts where a carrier might settle on one atom. In the main cell the lowest states' energies add r²SCAN's change from that k-point to a 2×2×2 mesh. Charged cells have Kumagai and Oba's correction (Phys. Rev. B 89, 195205), by our own code, with the static permittivity. Band edges are the perfect crystal's in the same functional, a hybrid's from a coarse mesh plus r²SCAN's change to a fine one, and they aren't shifted to the measured gap. As a check of the size, r²SCAN's lowest structures were relaxed again in the large cell. There is no spin–orbit coupling, dispersion term or vibrational energy. Each run's spin is collinear and fixed. Open shells with no net spin were tried only on dangling bonds in a covalent crystal, or where some moments had turned over by themselves. Holes on separate anions were mostly tried only with parallel spins, so their net spin is undecided.", "known_error": "Against 60 measured levels of pairs, most of them in Si and none a deep one in an oxide, this method's HSE06 missed by 0.09 eV on average and by at most 0.42, so close levels or spins may be in the wrong order, and 14 of the 60 came out metastable or at or beyond a band's edge. Against 18 measured binding energies HSE06 missed by 0.21 eV on average and by at most 0.74, nearly always binding too strongly. Other functionals' values weren't checked against measurements. Levels in wide-gap oxides and nitrides are probably less sure, since they move with the share of exact exchange. The large cell moved about 95% of r²SCAN's levels and bindings by 0.09 eV or less, though it tends to move a layered host's further. Searching 61 defects again, with three times the random moves, found a lower state in HSE06 for 5 of them, by 0.2 to 0.5 eV, and at 7 of 183 stable charges.", "definitions": "The two parts are nearest neighbours of their kinds of site, and an interstitial lies beside its partner or on an atom beside it. A binding energy is the separate parts' energy less the pair's, so it's positive where they attract. At a fixed charge the parts share it in the cheapest way that their counted states allow, which may leave a hole (h⁺) or an electron (e⁻) to the crystal. At a given Fermi level each has its own stable charge, and electrons come and go at that level. A neutral defect is the lowest of its neutral state and its charged ones with their carriers given to the crystal, at the band's edge or self-trapped. Each charge has the lowest sites, shape and spin that were found for it, so a level may join states on unlike sites. Levels are thermodynamic. Stable charges, structures and unlabelled values are HSE06's. A level at or just beyond an edge is of a localised state, and may lie inside the real gap, above all where HSE06's is too narrow. Another functional's values are for the same charges, from its own valence band, and may lie outside its own gap. They're left out where no such state was obtained in it, or its lowest isn't counted. A state isn't counted if a carrier has over 30% of its weight spread on the far half of the atoms, so shallow, hydrogen-like levels are missing, and such a donor or acceptor shows as charged across the gap. Nor is one in which the host breaks down at an extreme charge, by joining its anions with more holes than the parts bring or by further atoms leaving their sites, though most that have a milder charge's shape do count, as do most pairs with v_O at +2. Such states weren't searched in full. A state's energy is its cell's less the perfect cell's, with its electrons exchanged at the valence band's top and no reservoir for its atoms. Its nearest atoms are in Å from its middle. An atom's moment is the spin in its share of the cell, which can be a neighbour's dangling bond's. A small v is a vacancy.", "notes_with_values_in_HSE06_unless_they_name_another_method": ["Some of these results are doubtful; see the notes after them."], "band_gap_eV": {"HSE06": 1.1, "r2SCAN": 0.77}, "binding_energies": {"at_fixed_charge": [{"reaction": "B_Ge(-1) + v_Si(+1) + h⁺ → B_Ge–v_Si(+1)", "binding_eV": {"HSE06": 0.45}}, {"reaction": "B_Ge(-1) + v_Si(+1) → B_Ge–v_Si(0)", "binding_eV": {"HSE06": 0.31, "r2SCAN": 0.22, "r2SCAN_in_the_large_cell": 0.2}}, {"reaction": "B_Ge(-1) + v_Si(0) → B_Ge–v_Si(-1)", "binding_eV": {"HSE06": 0.02, "r2SCAN": 0.01, "r2SCAN_in_the_large_cell": -0.01}}, {"reaction": "B_Ge(-1) + v_Si(-1) → B_Ge–v_Si(-2)", "binding_eV": {"HSE06": -0.48, "r2SCAN": -0.43, "r2SCAN_in_the_large_cell": -0.41}}], "by_fermi_level_in_HSE06": [{"fermi_level": "the valence band's top", "reaction": "B_Ge(-1) + v_Si(+1) → B_Ge–v_Si(+1) + e⁻", "binding_eV": {"HSE06": 0.45}}, {"fermi_level": "mid-gap", "reaction": "B_Ge(-1) + v_Si(-1) → B_Ge–v_Si(-1) + e⁻", "binding_eV": {"HSE06": -0.16}}, {"fermi_level": "the conduction band's bottom", "reaction": "B_Ge(-1) + v_Si(-3) → B_Ge–v_Si(-2) + 2 e⁻", "binding_eV": {"HSE06": -0.77}}], "between_neutral_defects_in_HSE06": {"binding_eV": {"HSE06": 0.44}, "with_their_carriers_in_the_crystal": ["B_Ge(-1)"]}}, "stable_charges_in_HSE06": [1, 0, -1, -2], "charge_transition_levels": [{"transition": "(+1/0)", "above_valence_band_eV": {"HSE06": 0.14, "r2SCAN": -0.02, "r2SCAN_in_the_large_cell": -0.03}, "below_conduction_band_in_HSE06_eV": 0.95}, {"transition": "(0/-1)", "above_valence_band_eV": {"HSE06": 0.42, "r2SCAN": 0.25, "r2SCAN_in_the_large_cell": 0.28}, "below_conduction_band_in_HSE06_eV": 0.67}, {"transition": "(-1/-2)", "above_valence_band_eV": {"HSE06": 0.86, "r2SCAN": 0.66, "r2SCAN_in_the_large_cell": 0.64}, "below_conduction_band_in_HSE06_eV": 0.23}], "levels_at_or_just_beyond_an_edge_in_HSE06": [{"transition": "(-2/-3)", "above_valence_band_eV": {"HSE06": 1.1, "r2SCAN": 0.91, "r2SCAN_in_the_large_cell": 0.9}, "below_conduction_band_in_HSE06_eV": 0.0}], "parts_alone": {"B_Ge": {"stable_charges_in_HSE06": [-1], "charge_transition_levels": []}, "v_Si": {"stable_charges_in_HSE06": [1, 0, -1, -2, -3], "charge_transition_levels": [{"transition": "(+1/0)", "above_valence_band_eV": {"HSE06": 0.14, "r2SCAN": 0.04, "r2SCAN_in_the_large_cell": 0.07}, "below_conduction_band_in_HSE06_eV": 0.96}, {"transition": "(0/-1)", "above_valence_band_eV": {"HSE06": 0.37, "r2SCAN": 0.22, "r2SCAN_in_the_large_cell": 0.24}, "below_conduction_band_in_HSE06_eV": 0.73}, {"transition": "(-1/-2)", "above_valence_band_eV": {"HSE06": 0.86, "r2SCAN": 0.65, "r2SCAN_in_the_large_cell": 0.63}, "below_conduction_band_in_HSE06_eV": 0.24}, {"transition": "(-2/-3)", "above_valence_band_eV": {"HSE06": 1.04, "r2SCAN": 0.86, "r2SCAN_in_the_large_cell": 0.86}, "below_conduction_band_in_HSE06_eV": 0.06}], "levels_at_or_just_beyond_an_edge_in_HSE06": [{"transition": "(+2/+1)", "above_valence_band_eV": {"HSE06": -0.06, "r2SCAN": -0.26, "r2SCAN_in_the_large_cell": -0.21}, "below_conduction_band_in_HSE06_eV": 1.16}]}}, "states": [{"method": "HSE06, with r²SCAN's change to the finer mesh in its energy", "charge": 1, "stable_for_fermi_levels_eV": [0.0, 0.14], "net_spin_μB": 0, "structure": "One B lies 0.56 Å from a 4-fold site of Ge, with 3 Si at 2.03 Å. A 4-fold site of Si is empty, 2.97 Å from the B.", "energy_eV": {"HSE06": 4780.071}, "of_which_Kumagai_Oba_correction_eV": -0.022, "nearest_atoms": ["B -0.86 0.86 0.86", "Si 0.67 1.81 1.81", "Si -1.81 -0.67 1.81", "Si -1.81 1.81 -0.66", "Ge 2.23 0.41 -2.22", "Ge -0.41 -2.23 -2.22", "Ge 2.24 -2.24 0.43"]}, {"method": "HSE06, with r²SCAN's change to the finer mesh in its energy", "charge": 0, "stable_for_fermi_levels_eV": [0.14, 0.42], "net_spin_μB": 1, "structure": "One B lies 0.57 Å from a 4-fold site of Ge, with 3 Si at 2.03 Å. A 4-fold site of Si is empty, 2.97 Å from the B. Its largest moments, in μB, are 0.49 on Ge.", "energy_eV": {"HSE06": 4780.214}, "of_which_Kumagai_Oba_correction_eV": 0, "nearest_atoms": ["B -0.86 0.86 0.86", "Si -1.80 -0.67 1.81", "Si 0.67 1.80 1.81", "Si -1.81 1.81 -0.67", "Ge 2.02 0.28 -2.21", "Ge -0.28 -2.03 -2.21", "Ge 2.23 -2.23 0.49"]}, {"method": "HSE06, with r²SCAN's change to the finer mesh in its energy", "charge": -1, "stable_for_fermi_levels_eV": [0.42, 0.86], "net_spin_μB": 2, "structure": "One B lies 0.55 Å from a 4-fold site of Ge, with 3 Si at 2.04 Å. A 4-fold site of Si is empty, 2.95 Å from the B. Its largest moments, in μB, are 0.34 on Ge, 0.32 on Ge and 0.32 on Ge.", "energy_eV": {"HSE06": 4780.637}, "of_which_Kumagai_Oba_correction_eV": 0.183, "nearest_atoms": ["B -0.85 0.85 0.85", "Si -1.80 -0.68 1.80", "Si 0.68 1.80 1.80", "Si -1.81 1.81 -0.67", "Ge -0.36 -2.12 -2.10", "Ge 2.11 -2.11 0.35", "Ge 2.12 0.36 -2.10"], "next_state_found": {"method": "HSE06, with r²SCAN's change to the finer mesh in its energy", "higher_by_eV": {"HSE06": 0.1}, "net_spin_μB": 0, "structure": "One B lies 0.56 Å from a 4-fold site of Ge, with 3 Si at 2.03 to 2.04 Å. A 4-fold site of Si is empty, 2.96 Å from the B."}}, {"method": "HSE06, with r²SCAN's change to the finer mesh in its energy", "charge": -2, "stable_for_fermi_levels_eV": [0.86, 1.1], "net_spin_μB": 1, "structure": "One B lies 0.54 Å from a 4-fold site of Ge, with 3 Si at 2.04 Å. A 4-fold site of Si is empty, 2.94 Å from the B. Its largest moments, in μB, are 0.23 on Ge and 0.22 on Ge.", "energy_eV": {"HSE06": 4781.502}, "of_which_Kumagai_Oba_correction_eV": 0.534, "nearest_atoms": ["B -0.85 -0.85 -0.85", "Ge 2.01 -0.31 2.01", "Si -1.79 -1.80 0.69", "Si 0.69 -1.80 -1.79", "Si -1.80 0.68 -1.80", "Ge -0.32 2.11 2.00", "Ge 2.01 2.12 -0.32"], "next_state_found": {"method": "HSE06, with r²SCAN's change to the finer mesh in its energy", "higher_by_eV": {"HSE06": 0.11}, "net_spin_μB": 3, "structure": "One B lies 0.46 Å from a 4-fold site of Ge, with 3 Si at 2.00 to 2.01 Å. A 4-fold site of Si is empty, 2.86 Å from the B. Its largest moments, in μB, are 0.56 on B, 0.33 on Ge, 0.33 on Ge and 0.32 on Ge."}}, {"method": "HSE06, with r²SCAN's change to the finer mesh in its energy", "charge": -3, "stable_for_fermi_levels_eV": null, "net_spin_μB": 0, "structure": "One B lies 0.52 Å from a 4-fold site of Ge, with 3 Si at 2.04 Å. A 4-fold site of Si is empty, 2.92 Å from the B.", "energy_eV": {"HSE06": 4782.597}, "of_which_Kumagai_Oba_correction_eV": 1.045}, {"method": "HSE06, with r²SCAN's change to the finer mesh in its energy", "charge": -4, "stable_for_fermi_levels_eV": null, "net_spin_μB": 1, "structure": "One B lies 0.47 Å from a 4-fold site of Ge, with 3 Si at 2.00 to 2.01 Å. A 4-fold site of Si is empty, 2.87 Å from the B. Its largest moments, in μB, are 0.54 on B.", "energy_eV": {"HSE06": 4783.943}, "of_which_Kumagai_Oba_correction_eV": 1.734}], "search": {"charges_tried": [-5, -4, -3, -2, -1, 0, 1, 2, 3], "r2SCAN_relaxations_in_the_small_cell": 341, "r2SCAN_relaxations_in_the_main_cell": 74, "HSE06_relaxations": 12}, "host_crystal": {"lattice": "relaxed in r²SCAN", "primitive_cell_Å": ["2.7725 -2.7725 0.0000", "-2.7725 0.0000 -2.7724", "2.7725 2.7725 0.0000"], "atoms_Å": ["Ge 2.7725 2.7725 0.0000", "Si 1.3863 -1.3863 -1.3862"], "static_permittivity_in_r2SCAN_xx_yy_zz": [13.0, 13.0, 13.0], "supercells": {"small": {"atoms": 64, "nearest_image_Å": 11.1}, "main": {"atoms": 216, "nearest_image_Å": 16.6, "matrix": [[3, 6, 3], [3, 0, 3], [3, 0, -3]], "k_point": [0.23, -0.23, -0.25]}, "large": {"atoms": 512, "nearest_image_Å": 22.2}}}, "notes_on_the_results": {"notes_with_values_in_HSE06_unless_they_name_another_method": ["B_Ge–v_Si(-1) has another spin within 0.1 eV, so its spin is undecided.", "B_Ge–v_Si(-3) has another spin within 0.1 eV, so its spin is undecided.", "v_Si(0) has another spin within 0.1 eV, so its spin is undecided.", "v_Si(-2) has another spin within 0.1 eV, so its spin is undecided."]}, "run_times": ["search of many r²SCAN relaxations, four at a time, in the small cell, 14 runs (63 to 64 atoms): 462 to 1,921 s each on 16 vCPUs (AMD EPYC).", "r²SCAN relaxation, in the main cell, 76 runs: 5 to 19 s each on one H100.", "HSE06 band edges, in the primitive cell (2 atoms): 12 s on 32 vCPUs (AMD EPYC).", "r²SCAN band edges, in the primitive cell, 2 runs (2 atoms): 7 to 19 s each on 32 vCPUs (AMD EPYC).", "HSE06 relaxation, in the main cell, 13 runs: 10 to 57 s each on one H100.", "r²SCAN single point, in the main cell on 2×2×2 k-points, 21 runs: 7 to 14 s each on one H100.", "r²SCAN single point, in the main cell, 9 runs: 4 to 6 s each on one H100.", "r²SCAN relaxation, in the large cell, 6 runs: 13 to 31 s each on one H100."]}